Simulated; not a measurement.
{"formula": "Nb2VRu", "space_group": "P4/mmm", "property": "electric field gradients and quadrupole couplings", "method": {"name": "r²SCAN", "program": "dft", "known_error": "In our tests on 74 crystals, 83 quadrupole couplings of various elements lay typically 10% from the measured ones, and within 25% four times in five, though small ones can be far off."}, "notes": ["The gradients are for atoms at rest. Vzz is the tensor's principal value of largest size. A coupling is the size of eQVzz/h, for the isotope's tabulated quadrupole moment Q (Stone, IAEA, INDC(NDS)-0833, 2021)."], "caution": "Some of these results are doubtful; see the notes after them.", "values": {"sites": {"Nb": {"Vzz_1e21_V_per_m2": 2.05, "asymmetry": 0.33, "Vzz_axis": "at right angles to c", "isotope": "93Nb", "quadrupole_coupling_size_MHz": 15.8, "highest_NQR_line_MHz": 2.61}, "V": {"Vzz_1e21_V_per_m2": -2.12, "asymmetry": 0.0, "isotope": "51V", "quadrupole_coupling_size_MHz": 2.66, "highest_NQR_line_MHz": 0.57}, "Ru": {"Vzz_1e21_V_per_m2": 6.65, "asymmetry": 0.0, "isotope": "101Ru", "quadrupole_coupling_size_MHz": 74.0, "highest_NQR_line_MHz": 22.2}}}, "structure": {"cell": {"a": 4.458, "c": 3.144}, "sites": [["Nb", "2e", 0, 0.5, 0.5], ["V", "1a", 0, 0, 0], ["Ru", "1c", 0.5, 0.5, 0]], "relaxed_in": "r²SCAN", "starting_structure": "a calculated one from the Alexandria database"}, "ground_state": {"method": "r²SCAN", "program": "dft", "energy_above_hull_meV_per_atom": 27, "magnetic_order": "none"}, "notes_on_the_results": {"notes": ["By Löwdin's projections, Nb's d orbitals hold 4.31 electrons, and dxy + dx²−y² − (dxz + dyz)/2 − dz² is −0.20, with z along the axis of Vzz. These counts move charge from anions to cations, so they compare only between sites with like neighbours, and to about 0.03 electron. A positive imbalance makes Vzz more positive, but uneven p orbitals, which aren't counted, often outweigh it.", "At V and Ru, a coarser mesh of k-points may change the gradient by up to a quarter, or by 0.04 × 10²¹ V/m² where it is small."]}, "run_times": {"this_property": ["r²SCAN single point with electric field gradients (4 atoms, 15,552 k-points): 17 s on 16 vCPUs (Intel Xeon).", "r²SCAN single point with electric field gradients (4 atoms, 5,832 k-points): 27 s on 4 vCPUs (AMD EPYC).", "r²SCAN single point (4 atoms, 3,456 k-points): 22 s on 4 vCPUs (AMD EPYC).", "Together these used 7.8 vCPU-minutes."]}}